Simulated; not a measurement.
{"property": "XPS core-level shifts at a defect", "host": "bixbyite Sc₂O₃", "formula": "Sc2O3", "space_group": "Ia-3", "defect": "Al on a site of Sc next to F on a site of O", "symbol": "Al_Sc–F_O(-1)", "charge": -1, "series": ["Core-level shifts of Al in bixbyite Sc₂O₃", "Core-level shifts of F in bixbyite Sc₂O₃", "Core-level shifts of the host's atoms around a guest on a site of Sc next to F on a site of O in bixbyite Sc₂O₃"], "method": "Every value is calculated by DFT, and not measured, in the plane-wave PAW program VASP 6.6.1. The cell has 160 sites, on a lattice from r²SCAN in our DFT code, with one mean-value k-point, a cutoff of 410 eV and the PAW files Al_GW, F, O and Sc_sv. The start is the lowest state of this charge in an earlier search of many sites, shapes and spins, in r²SCAN and HSE06. Its relaxation is in the meta-GGA r²SCAN, as a closed shell. That state's bonds, charges and core levels are used to choose at most three atoms, within 5.5 Å of the defect. On that structure, r²SCAN, the screened hybrid HSE06 and the GGA PBEsol give each one's binding energy as the difference of two total energies (ΔSCF), without and with a whole core hole. Its electron leaves the cell, the valence electrons relax, and the atoms and the other core electrons are held. The hole has no spin, and there is no spin–orbit coupling. Such an energy holds a constant of the PAW file, so only its shift is given, from a reference in the same supercell. Our own code aligns each cell with the perfect one by its far atoms' core levels, and takes out the potential of a charged defect's images, as Kumagai and Oba's point charges (Phys. Rev. B 89, 195205) in the crystal's calculated static permittivity. Bader charges are from critic2, with the smooth valence density summed in the whole density's basins, so they can differ from all-electron ones. The warm-ups start from neutral atoms' density, which in a charged cell draws a harmless warning from VASP's mixer (BRMIX).", "definitions": "A positive shift is to a higher binding energy. It's that between two peaks of one sample, with one Fermi level, in the limit of few defects. A defect that moves the Fermi level also moves all the peaks together, which isn't counted. A charged defect's own potential is counted, with no screening by free carriers or by a nearby defect of the other sign. The initial-state part is from the Kohn–Sham core level in the ground state, and the screening part is the rest, which is negative where the electrons screen the hole better than at the reference. The final state is the one that an SCF with a closed shell reached, and there are no satellites, widths or intensities. Few atoms lie beside a dilute defect, so a shift doesn't show that its peak could be seen. A small v is a vacancy.", "lab_check": "This method missed its lab check, whose mark was a mean miss of 25%. On 36 shifts of a host's atom with one or two known bonds changed, r²SCAN's mean miss was 0.63 eV, or 56% of the measured shifts' mean size (59% in HSE06 and 52% in PBEsol). Of the 34 that were measured at 0.3 eV or more, it gave 33 the right sign and 1 almost no shift, but it gave the smaller shift of Si–H in silicon the wrong sign. All are lines of O, C, Si, Ge or As, so no metal's line was checked, and none was measured at a lone defect in a bulk crystal. They are of the same bond at a surface, at an interface or in a film, where its strain, screening and charge differ. Our shift was too large in 13 of the 14 where our defect was charged (mostly O–H), and too small in 15 of the 22 where it was neutral. On 6 shifts between two forms of a guest, mostly in heavily doped or implanted samples, r²SCAN's mean miss was 2.55 eV (89%), with every sign right. Most of that miss is from two shifts in SiO₂ between forms of opposite charge, which it made about 2.5 times too large.", "known_error": "In our tests in r²SCAN, a cell about twice as large moved 35 shifts at 16 charged defects by a mean 0.02 eV (1.5% of their mean size) and at most 0.08, and 12 shifts at 6 neutral ones by a mean 0.04 eV (6%) and at most 0.15, at a deep defect in silicon. A cutoff of 600 eV with harder PAW files for the light elements moved 20 shifts by a mean 0.01 eV (0.7%). Like atoms' core levels in the perfect cells differ by up to 0.04 eV, and mostly by under 0.01, so a shift of under 0.1 eV means little. Searching 61 defects again, with three times the random moves, found a lower state at 7 of their 183 stable charges (4%).", "notes": ["In our tests on a few gas molecules, the frozen core of this PAW file for Al put two Al 2p shifts a mean 0.15 eV (12%) off all-electron ΔSCF's in PySCF."], "lines": [{"line": "Al 2p", "atom": "Al1", "which": "the defect's own Al", "neighbours_in_r²SCAN": "5 O at 1.87 to 1.97 Å and 1 F at 1.94 Å", "Bader_charge_in_r²SCAN_e": 2.52, "against": "the line of Al_Sc(0) in the same crystal", "shift_eV": {"r²SCAN": -0.08, "HSE06": -0.06, "PBEsol": -0.12}, "agreement_between_methods": "The three methods don't settle the sign, as at least one is within 0.1 eV of zero. They span 0.06 eV.", "parts_in_r²SCAN_eV": {"initial_state": -0.07, "screening": -0.01}, "alignment_and_images_included_in_r²SCAN_eV": -0.17, "reference_sites_in_r²SCAN": [{"neighbours": "6 O at 1.97 Å", "Bader_charge_e": 2.52}]}, {"line": "F 1s", "atom": "F2", "which": "the defect's own F", "neighbours_in_r²SCAN": "1 Al at 1.94 Å, 3 Sc at 2.19 to 2.32 Å and 1 O at 2.49 Å", "Bader_charge_in_r²SCAN_e": -0.89, "against": "the line of F_O(+1) in the same crystal", "shift_eV": {"r²SCAN": -0.75, "HSE06": -0.94, "PBEsol": -0.63}, "agreement_between_methods": "The three methods agree on the sign. They span 0.31 eV, or 40% of their mean size.", "parts_in_r²SCAN_eV": {"initial_state": -0.61, "screening": -0.14}, "alignment_and_images_included_in_r²SCAN_eV": -0.39, "reference_sites_in_r²SCAN": [{"neighbours": "4 Sc at 2.18 to 2.31 Å and 5 O at 2.69 to 2.75 Å", "Bader_charge_e": -0.84}]}, {"line": "Sc 2p", "atom": "Sc8", "which": "the Sc whose bonds the defect changes most, or one of several such, which is on or near a site of its own, 2.2 Å from the nearest part of the defect", "neighbours_in_r²SCAN": "5 O at 2.06 to 2.31 Å and 1 F at 2.19 Å", "Bader_charge_in_r²SCAN_e": 1.68, "against": "the line of Sc on the same kind of site in the perfect crystal", "note": "With the hole the lowest empty level lies only 0.20 eV in PBEsol above the highest filled one, at this k-point. So some charge may have fallen towards that hole, or another final state may lie close by, and this shift is less sure.", "shift_eV": {"r²SCAN": -1.98, "HSE06": -2.5, "PBEsol": -1.68}, "shift_from_the_mean_line_of_all_its_sites_eV": {"r²SCAN": -2.01, "HSE06": -2.53, "PBEsol": -1.7}, "agreement_between_methods": "The three methods agree on the sign. They span 0.82 eV, or 40% of their mean size.", "parts_in_r²SCAN_eV": {"initial_state": -0.67, "screening": -1.31}, "alignment_and_images_included_in_r²SCAN_eV": -0.18, "reference_sites_in_r²SCAN": [{"share": 0.25, "neighbours": "6 O at 2.12 Å", "Bader_charge_e": 2.08, "shift_from_the_mean_eV": 0.07}, {"is_this_atom's": true, "share": 0.75, "neighbours": "6 O at 2.08 to 2.16 Å", "Bader_charge_e": 2.07, "shift_from_the_mean_eV": -0.02}]}], "structure_in_r²SCAN": {"shape": "One Al lies on a 6-fold site of Sc, with 5 O at 1.87 to 1.97 Å and 1 F at 1.94 Å. One F lies 0.41 Å from a 4-fold site of O, with 1 Al at 1.94 Å, 3 Sc at 2.19 to 2.32 Å and 5 O at 2.49 to 2.82 Å. Those two atoms are 1.94 Å apart. The site of Sc that holds Al is of kind 1 of 2, which has 6 O at 2.12 Å in the perfect crystal.", "largest_force_eV_per_Å": 0.03, "triplet_above_the_closed_shell_at_this_structure_and_k_point_eV": 0.61, "nearest_and_most_shifted_atoms": {"columns": "atom, x, y and z (Å from the defect's middle), Bader charge (e), and initial-state shift (eV; Al 2p, F 1s, O 1s and Sc 2p) from its own site in the perfect crystal, or for one of the defect's own atoms from its reference", "rows": ["Al1 -0.336 0.626 0.658 +2.52 -0.07", "F2 0.336 -0.626 -0.657 -0.89 -0.61", "O3 -1.125 1.847 1.828 -1.48 -0.15", "O4 0.936 -0.290 1.781 -1.48 -0.34", "O5 -1.528 1.361 -0.699 -1.46 -0.26", "O6 -1.589 -0.681 1.405 -1.46 -0.28", "O7 1.008 1.740 -0.258 -1.46 -0.21", "Sc8 -0.174 -2.088 -2.207 +1.68 -0.67", "Sc9 1.838 0.576 -1.901 +2.06 +0.04", "Sc10 2.090 -1.668 0.453 +1.77 -0.63", "O11 1.133 -0.786 -3.324 -1.40 -0.06", "O12 -1.306 -2.972 -0.733 -1.39 -0.20", "O13 3.274 -0.416 -0.826 -1.40 -0.09", "O14 -1.565 -0.403 -2.956 -1.38 -0.34", "Sc15 -2.728 2.592 0.584 +2.06 -0.17", "Sc16 -2.363 0.501 3.011 +2.06 -0.11", "Sc17 -0.177 -4.278 0.466 +1.95 -0.59", "O18 1.022 -3.567 -3.110 -1.38 -0.34", "O19 3.405 -3.082 -0.243 -1.38 -0.35", "Sc20 2.438 -4.225 -1.756 +1.90 -0.80", "Sc21 -0.295 -4.420 -4.392 +2.07 -0.39"]}, "references": {"Al_Sc(0)": "One Al lies on a 6-fold site of Sc, with 6 O at 1.97 Å. The site of Sc that holds Al is of kind 1 of 2, which has 6 O at 2.12 Å in the perfect crystal.", "F_O(+1)": "One F lies on a 4-fold site of O, with 4 Sc at 2.18 to 2.31 Å and 5 O at 2.69 to 2.75 Å."}, "primitive_cell_Å": ["4.9169 4.9169 4.9169", "4.9169 -4.9169 -4.9169", "-4.9169 4.9169 -4.9169"], "supercell_matrix": [[1, 2, 1], [-2, -1, -1], [-1, 0, 1]], "nearest_image_Å": 13.9}, "run_times": ["r²SCAN relaxation in VASP, with core levels and a triplet's single point, 3 runs (160 atoms): 793 to 1,519 s each on 16 vCPUs (AMD EPYC).", "r²SCAN relaxation of the perfect cell in VASP, with core levels (160 atoms): 527 s on 16 vCPUs (AMD EPYC).", "r²SCAN single point in VASP, and its Bader charges in critic2, 4 runs (160 atoms): 238 to 427 s each on 16 vCPUs (AMD EPYC, Intel Xeon).", "r²SCAN single points without a core hole and with each, in VASP, from a semilocal warm-up, 5 runs (160 atoms): 602 to 2,721 s each on 16 vCPUs (AMD EPYC).", "HSE06 single point without a core hole, in VASP, from a semilocal warm-up, 4 runs (160 atoms): 1,832 to 2,168 s each on 16 vCPUs (AMD EPYC, Intel Xeon).", "HSE06 single point with a core hole, in VASP, from a semilocal warm-up, 8 runs (160 atoms): 1,684 to 2,981 s each on 16 vCPUs (AMD EPYC, Intel Xeon).", "PBEsol single points without a core hole and with each, in VASP, from a semilocal warm-up, 5 runs (160 atoms): 275 to 1,525 s each on 16 vCPUs (AMD EPYC, Intel Xeon).", "PBEsol single point without a core hole, in VASP, from a semilocal warm-up (160 atoms): 157 s on 16 vCPUs (AMD EPYC)."]}